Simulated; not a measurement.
{"series": "A free film of wurtzite (P6₃mc) GaN with (0001) faces, 2 layers of cations thick, in a 2×2 cell, at its crystal's own lattice", "what_changes": "what cancels the polarisation's bound charge", "about": "These values are gathered from the members' own records, and the series may have further members that aren't given here. A pair of members is compared in the methods that have both. The methods disagree on it if two put it in opposite orders, each by more than any stated margin, and it's otherwise too close to tell if one is within that margin. Signs are counted likewise. A percentage is null where the mean size is within the margin. Agreement between methods doesn't show that they're right.", "quantities": [{"quantity": "the film's gap, in eV", "methods_and_checks": [{"for": ["1 × (N³⁻ added on the polarisation's positive face and N³⁻ taken off on its negative one)"], "about": "Single points, in VASP unless another code is named, on r²SCAN+rVV10 structures that the learned potential PET-MAD searched, at 0 K with static nuclei. One-shot HSE06 is HSE06's energy and levels on r²SCAN+rVV10's orbitals, without self-consistency. The crystals' ionisation energies in HSE06, one-shot or self-consistent, against 9 from photoemission on oxides and GaN: 7% off on average (our mark is 10%), and 3 are too large in size; the changes between them are 71% off (mark 50%), and 24 of 27 go the right way. This missed our marks. A search with twice the effort, from another seed, found a lower form, by over 0.02 J/m², in 3 of 34 films with an ending or moved ions that keep their phase. The largest gain was 0.09 J/m², or 8% of their mean surface energy. The records give the forms so found, but a film with no such start may have missed as much. One-shot gaps are wider than self-consistent ones by 10% in TiO2, 32% in CeO2, and within 5% of them in our other compounds that had both."}, {"for": ["3 × (F⁻ added on the polarisation's positive face and H⁺ added on its negative one)", "3 × (OH⁻ added on the polarisation's positive face and H⁺ added on its negative one)"], "about": "Single points, in VASP unless another code is named, on r²SCAN+rVV10 structures that the learned potential PET-MAD searched, at 0 K with static nuclei. One-shot HSE06 is HSE06's energy and levels on r²SCAN+rVV10's orbitals, without self-consistency. The crystals' ionisation energies in HSE06, one-shot or self-consistent, against 9 from photoemission on oxides and GaN: 7% off on average (our mark is 10%), and 3 are too large in size; the changes between them are 71% off (mark 50%), and 24 of 27 go the right way. This missed our marks. A search with twice the effort, from another seed, found a lower form, by over 0.02 J/m², in 3 of 34 films with an ending or moved ions that keep their phase. The largest gain was 0.09 J/m², or 8% of their mean surface energy. The records give the forms so found, but a film with no such start may have missed as much. With hydrogen on the faces, the levels depend on which of several nearly tied arrangements is lowest. In 33 of our first 94 watered films with several forms, those within 0.1 eV of each other differed by over 0.5 eV in the vacuum's step, and by up to 1.9 eV, or 30% of an ionisation energy. One-shot gaps are wider than self-consistent ones by 10% in TiO2, 32% in CeO2, and within 5% of them in our other compounds that had both."}], "members": [{"member": "1 × (N³⁻ added on the polarisation's positive face and N³⁻ taken off on its negative one)", "note": "It has left its phase, as it was cut. DFT relaxed no start in that phase.", "r²SCAN+rVV10": 1.91, "one-shot HSE06": 2.44, "HSE06": 2.45}, {"member": "3 × (F⁻ added on the polarisation's positive face and H⁺ added on its negative one)", "note": "Its polar shift is only rough, and can be off by up to 40% of the crystal's. It's taken from its middle cations' bonded anions alone, as the film is too thin or too rearranged for their whole cages.", "r²SCAN+rVV10": 2.45, "one-shot HSE06": 3.28, "HSE06": 3.24}, {"member": "3 × (OH⁻ added on the polarisation's positive face and H⁺ added on its negative one)", "note": "A film that we count as having left this phase is 0.06 J/m² lower in r²SCAN+rVV10. Its polar shift is only rough, and can be off by up to 40% of the crystal's. It's taken from its middle cations' bonded anions alone, as the film is too thin or too rearranged for their whole cages.", "r²SCAN+rVV10": 2.43, "one-shot HSE06": 3.33, "HSE06": 3.29}], "agreement": {"margin": 0.05, "all methods": {"on_each_member's_sign": {"agree": 3, "disagree": 0}, "on_each_pair's_order": {"agree": 2, "disagree": 0, "too_close_to_tell": 1}}, "one-shot HSE06 against r²SCAN+rVV10": {"on_each_member's_sign": {"agree": 3, "disagree": 0}, "on_each_pair's_order": {"agree": 2, "disagree": 0, "too_close_to_tell": 1}, "mean_difference": 0.753, "mean_absolute_difference_as_percent_of_the_mean_size": 33.3, "mean_absolute_difference_in_changes_between_members_as_percent_of_their_mean_size": 68.5}, "HSE06 against r²SCAN+rVV10": {"on_each_member's_sign": {"agree": 3, "disagree": 0}, "on_each_pair's_order": {"agree": 2, "disagree": 0, "too_close_to_tell": 1}, "mean_difference": 0.73, "mean_absolute_difference_as_percent_of_the_mean_size": 32.3, "mean_absolute_difference_in_changes_between_members_as_percent_of_their_mean_size": 59.3}}}, {"quantity": "the crystal's ionisation energy through the film's faces, as their mean, in eV", "methods_and_checks": [{"for": ["1 × (N³⁻ added on the polarisation's positive face and N³⁻ taken off on its negative one)"], "about": "Single points, in VASP unless another code is named, on r²SCAN+rVV10 structures that the learned potential PET-MAD searched, at 0 K with static nuclei. One-shot HSE06 is HSE06's energy and levels on r²SCAN+rVV10's orbitals, without self-consistency. The crystals' ionisation energies in HSE06, one-shot or self-consistent, against 9 from photoemission on oxides and GaN: 7% off on average (our mark is 10%), and 3 are too large in size; the changes between them are 71% off (mark 50%), and 24 of 27 go the right way. This missed our marks. A search with twice the effort, from another seed, found a lower form, by over 0.02 J/m², in 3 of 34 films with an ending or moved ions that keep their phase. The largest gain was 0.09 J/m², or 8% of their mean surface energy. The records give the forms so found, but a film with no such start may have missed as much. One-shot gaps are wider than self-consistent ones by 10% in TiO2, 32% in CeO2, and within 5% of them in our other compounds that had both."}, {"for": ["3 × (F⁻ added on the polarisation's positive face and H⁺ added on its negative one)", "3 × (OH⁻ added on the polarisation's positive face and H⁺ added on its negative one)"], "about": "Single points, in VASP unless another code is named, on r²SCAN+rVV10 structures that the learned potential PET-MAD searched, at 0 K with static nuclei. One-shot HSE06 is HSE06's energy and levels on r²SCAN+rVV10's orbitals, without self-consistency. The crystals' ionisation energies in HSE06, one-shot or self-consistent, against 9 from photoemission on oxides and GaN: 7% off on average (our mark is 10%), and 3 are too large in size; the changes between them are 71% off (mark 50%), and 24 of 27 go the right way. This missed our marks. A search with twice the effort, from another seed, found a lower form, by over 0.02 J/m², in 3 of 34 films with an ending or moved ions that keep their phase. The largest gain was 0.09 J/m², or 8% of their mean surface energy. The records give the forms so found, but a film with no such start may have missed as much. With hydrogen on the faces, the levels depend on which of several nearly tied arrangements is lowest. In 33 of our first 94 watered films with several forms, those within 0.1 eV of each other differed by over 0.5 eV in the vacuum's step, and by up to 1.9 eV, or 30% of an ionisation energy. One-shot gaps are wider than self-consistent ones by 10% in TiO2, 32% in CeO2, and within 5% of them in our other compounds that had both."}], "members": [{"member": "1 × (N³⁻ added on the polarisation's positive face and N³⁻ taken off on its negative one)", "note": "It has left its phase, as it was cut. DFT relaxed no start in that phase."}, {"member": "3 × (F⁻ added on the polarisation's positive face and H⁺ added on its negative one)", "note": "Its polar shift is only rough, and can be off by up to 40% of the crystal's. It's taken from its middle cations' bonded anions alone, as the film is too thin or too rearranged for their whole cages.", "r²SCAN+rVV10": 5.87, "one-shot HSE06": 6.42, "HSE06": 6.39}, {"member": "3 × (OH⁻ added on the polarisation's positive face and H⁺ added on its negative one)", "note": "A film that we count as having left this phase is 0.06 J/m² lower in r²SCAN+rVV10. Its polar shift is only rough, and can be off by up to 40% of the crystal's. It's taken from its middle cations' bonded anions alone, as the film is too thin or too rearranged for their whole cages.", "r²SCAN+rVV10": 5.64, "one-shot HSE06": 6.19, "HSE06": 6.17}], "agreement": {"margin": 0.05, "all methods": {"on_each_member's_sign": {"agree": 2, "disagree": 0}, "on_each_pair's_order": {"agree": 1, "disagree": 0}}, "one-shot HSE06 against r²SCAN+rVV10": {"on_each_member's_sign": {"agree": 2, "disagree": 0}, "on_each_pair's_order": {"agree": 1, "disagree": 0}, "mean_difference": 0.55, "mean_absolute_difference_as_percent_of_the_mean_size": 9.6, "mean_absolute_difference_in_changes_between_members_as_percent_of_their_mean_size": 0.0}, "HSE06 against r²SCAN+rVV10": {"on_each_member's_sign": {"agree": 2, "disagree": 0}, "on_each_pair's_order": {"agree": 1, "disagree": 0}, "mean_difference": 0.525, "mean_absolute_difference_as_percent_of_the_mean_size": 9.1, "mean_absolute_difference_in_changes_between_members_as_percent_of_their_mean_size": 4.3}}}, {"quantity": "the mean surface stress, in N/m", "methods_and_checks": ["Single points, in VASP unless another code is named, on r²SCAN+rVV10 structures that the learned potential PET-MAD searched, at 0 K with static nuclei. One-shot HSE06 is HSE06's energy and levels on r²SCAN+rVV10's orbitals, without self-consistency. It hasn't been checked against measurements. A search with twice the effort, from another seed, found a lower form, by over 0.02 J/m², in 3 of 34 films with an ending or moved ions that keep their phase. The largest gain was 0.09 J/m², or 8% of their mean surface energy. The records give the forms so found, but a film with no such start may have missed as much."], "members": [{"member": "1 × (N³⁻ added on the polarisation's positive face and N³⁻ taken off on its negative one)", "note": "It has left its phase, as it was cut. DFT relaxed no start in that phase."}, {"member": "3 × (F⁻ added on the polarisation's positive face and H⁺ added on its negative one)", "note": "Its polar shift is only rough, and can be off by up to 40% of the crystal's. It's taken from its middle cations' bonded anions alone, as the film is too thin or too rearranged for their whole cages.", "r²SCAN+rVV10": 0.9}, {"member": "3 × (OH⁻ added on the polarisation's positive face and H⁺ added on its negative one)", "note": "A film that we count as having left this phase is 0.06 J/m² lower in r²SCAN+rVV10. Its polar shift is only rough, and can be off by up to 40% of the crystal's. It's taken from its middle cations' bonded anions alone, as the film is too thin or too rearranged for their whole cages.", "r²SCAN+rVV10": 0.5}]}, {"quantity": "the vacuum's level beside the polarisation's negative face, over that beside its positive one, in eV", "methods_and_checks": [{"for": ["1 × (N³⁻ added on the polarisation's positive face and N³⁻ taken off on its negative one)"], "about": "Single points, in VASP unless another code is named, on r²SCAN+rVV10 structures that the learned potential PET-MAD searched, at 0 K with static nuclei. One-shot HSE06 is HSE06's energy and levels on r²SCAN+rVV10's orbitals, without self-consistency. It hasn't been checked against measurements. A search with twice the effort, from another seed, found a lower form, by over 0.02 J/m², in 3 of 34 films with an ending or moved ions that keep their phase. The largest gain was 0.09 J/m², or 8% of their mean surface energy. The records give the forms so found, but a film with no such start may have missed as much."}, {"for": ["3 × (F⁻ added on the polarisation's positive face and H⁺ added on its negative one)", "3 × (OH⁻ added on the polarisation's positive face and H⁺ added on its negative one)"], "about": "Single points, in VASP unless another code is named, on r²SCAN+rVV10 structures that the learned potential PET-MAD searched, at 0 K with static nuclei. One-shot HSE06 is HSE06's energy and levels on r²SCAN+rVV10's orbitals, without self-consistency. It hasn't been checked against measurements. A search with twice the effort, from another seed, found a lower form, by over 0.02 J/m², in 3 of 34 films with an ending or moved ions that keep their phase. The largest gain was 0.09 J/m², or 8% of their mean surface energy. The records give the forms so found, but a film with no such start may have missed as much. With hydrogen on the faces, the levels depend on which of several nearly tied arrangements is lowest. In 33 of our first 94 watered films with several forms, those within 0.1 eV of each other differed by over 0.5 eV in the vacuum's step, and by up to 1.9 eV, or 30% of an ionisation energy."}], "members": [{"member": "1 × (N³⁻ added on the polarisation's positive face and N³⁻ taken off on its negative one)", "note": "It has left its phase, as it was cut. DFT relaxed no start in that phase.", "r²SCAN+rVV10": 0.43, "r²SCAN": 0.43, "PBEsol": 0.35, "LDA": 0.35}, {"member": "3 × (F⁻ added on the polarisation's positive face and H⁺ added on its negative one)", "note": "Its polar shift is only rough, and can be off by up to 40% of the crystal's. It's taken from its middle cations' bonded anions alone, as the film is too thin or too rearranged for their whole cages.", "r²SCAN+rVV10": -2.93, "r²SCAN": -2.94, "PBEsol": -2.97, "LDA": -3.06}, {"member": "3 × (OH⁻ added on the polarisation's positive face and H⁺ added on its negative one)", "note": "A film that we count as having left this phase is 0.06 J/m² lower in r²SCAN+rVV10. Its polar shift is only rough, and can be off by up to 40% of the crystal's. It's taken from its middle cations' bonded anions alone, as the film is too thin or too rearranged for their whole cages.", "r²SCAN+rVV10": -2.33, "r²SCAN": -2.35, "PBEsol": -2.29, "LDA": -2.32}], "agreement": {"margin": 0.05, "all methods": {"on_each_member's_sign": {"agree": 3, "disagree": 0}, "on_each_pair's_order": {"agree": 3, "disagree": 0}}, "r²SCAN against r²SCAN+rVV10": {"on_each_member's_sign": {"agree": 3, "disagree": 0}, "on_each_pair's_order": {"agree": 3, "disagree": 0}, "mean_difference": -0.01, "mean_absolute_difference_as_percent_of_the_mean_size": 0.5, "mean_absolute_difference_in_changes_between_members_as_percent_of_their_mean_size": 0.6}, "PBEsol against r²SCAN+rVV10": {"on_each_member's_sign": {"agree": 3, "disagree": 0}, "on_each_pair's_order": {"agree": 3, "disagree": 0}, "mean_difference": -0.0267, "mean_absolute_difference_as_percent_of_the_mean_size": 2.8, "mean_absolute_difference_in_changes_between_members_as_percent_of_their_mean_size": 3.6}, "LDA against r²SCAN+rVV10": {"on_each_member's_sign": {"agree": 3, "disagree": 0}, "on_each_pair's_order": {"agree": 3, "disagree": 0}, "mean_difference": -0.0667, "mean_absolute_difference_as_percent_of_the_mean_size": 3.9, "mean_absolute_difference_in_changes_between_members_as_percent_of_their_mean_size": 4.2}}}, {"quantity": "the polar shift in the film's middle, as a percentage of the crystal's", "methods_and_checks": [{"for": ["1 × (N³⁻ added on the polarisation's positive face and N³⁻ taken off on its negative one)"], "about": "Single points, in VASP unless another code is named, on r²SCAN+rVV10 structures that the learned potential PET-MAD searched, at 0 K with static nuclei. One-shot HSE06 is HSE06's energy and levels on r²SCAN+rVV10's orbitals, without self-consistency. It hasn't been checked against measurements. A search with twice the effort, from another seed, found a lower form, by over 0.02 J/m², in 3 of 34 films with an ending or moved ions that keep their phase. The largest gain was 0.09 J/m², or 8% of their mean surface energy. The records give the forms so found, but a film with no such start may have missed as much."}, {"for": ["3 × (F⁻ added on the polarisation's positive face and H⁺ added on its negative one)", "3 × (OH⁻ added on the polarisation's positive face and H⁺ added on its negative one)"], "about": "Single points, in VASP unless another code is named, on r²SCAN+rVV10 structures that the learned potential PET-MAD searched, at 0 K with static nuclei. One-shot HSE06 is HSE06's energy and levels on r²SCAN+rVV10's orbitals, without self-consistency. It hasn't been checked against measurements. A search with twice the effort, from another seed, found a lower form, by over 0.02 J/m², in 3 of 34 films with an ending or moved ions that keep their phase. The largest gain was 0.09 J/m², or 8% of their mean surface energy. The records give the forms so found, but a film with no such start may have missed as much. With hydrogen on the faces, the levels depend on which of several nearly tied arrangements is lowest. In 33 of our first 94 watered films with several forms, those within 0.1 eV of each other differed by over 0.5 eV in the vacuum's step, and by up to 1.9 eV, or 30% of an ionisation energy."}], "members": [{"member": "1 × (N³⁻ added on the polarisation's positive face and N³⁻ taken off on its negative one)", "note": "It has left its phase, as it was cut. DFT relaxed no start in that phase."}, {"member": "3 × (F⁻ added on the polarisation's positive face and H⁺ added on its negative one)", "note": "Its polar shift is only rough, and can be off by up to 40% of the crystal's. It's taken from its middle cations' bonded anions alone, as the film is too thin or too rearranged for their whole cages."}, {"member": "3 × (OH⁻ added on the polarisation's positive face and H⁺ added on its negative one)", "note": "A film that we count as having left this phase is 0.06 J/m² lower in r²SCAN+rVV10. Its polar shift is only rough, and can be off by up to 40% of the crystal's. It's taken from its middle cations' bonded anions alone, as the film is too thin or too rearranged for their whole cages."}]}]}